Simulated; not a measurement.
{"formula": "CsInAl2Cl8", "space_group": "R-3", "property": "orbital make-up of the electronic states", "method": {"name": "r²SCAN+rVV10, with Löwdin's projections of the states", "program": "our DFT code", "known_error": "In our tests on 61 crystals, our DFT code and VASP agreed within 0.05 eV on a centre and 1 point on a share nine times in ten, but another choice of orbitals often changes a share by 10 to 60% of itself, and typically moves a centre by 0.1 eV, or by 0.3 for an early metal's d and 0.7 for a metal's p."}, "notes": ["Our DFT code projects the states on free atoms' orbitals, made orthogonal by Löwdin's method, and our own script averages over energy, so counts and shares are approximate.", "A shell's centre is the mean energy of the middle 80% of its filled states, over all its element's atoms, and its marks are the means around their 10% and 90% points. Its count includes its share of the bonds, so a formally empty shell has one too.", "Energies are from the valence-band top, and states are counted down to −17 eV. A shell may have gaps between its marks, so its centre is a mean and needn't be a level. Weight in a distant band can pull a mark far out, and the centre too.", "The shares of the highest filled and the lowest empty state are means over any states that are degenerate with them. Those within 0.3 eV can differ, since a flatter band nearby can outweigh that state.", "The rest of the states lies in shells that aren't named, such as most elements' outer s, or in no orbital, as between the atoms. Most metals' empty p shells aren't projected on, so their neighbours' counts and shares take in part of that weight.", "The empty d shell of Cs isn't projected on, so the other atoms' shares take in part of that weight.", "These states are calculated without spin–orbit coupling, which would split Cs 5p and In 5p.", "The remaining notes are on the crystal's structure and ground state.", "The gap of a halide in r²SCAN+rVV10 is typically 25 to 35% too narrow, by our tests."], "values": {"filled_shells": {"Cs 5p": {"electrons_per_atom": 6.0, "centre_eV": -6.65, "lower_mark_eV": -6.7, "upper_mark_eV": -6.3}, "In 5s": {"electrons_per_atom": 2.0, "centre_eV": -1.4, "lower_mark_eV": -4.0, "upper_mark_eV": 0.0}, "In 5p": {"electrons_per_atom": 0.6, "centre_eV": null, "lower_mark_eV": null, "upper_mark_eV": -1.9}, "Al 3p": {"electrons_per_atom": 1.5, "centre_eV": null, "lower_mark_eV": null, "upper_mark_eV": -2.8}, "Cl 3p": {"electrons_per_atom": 5.5, "centre_eV": -2.35, "lower_mark_eV": -4.2, "upper_mark_eV": -1.4}}, "shares_within_0.3_eV_of_the_valence_band_top_percent": {"In 5s": 55, "Cl 3p": 41, "Al 3p": 1, "the rest": 3}, "shares_within_0.3_eV_of_the_conduction_band_bottom_percent": {"In 5p": 72, "Cl 3p": 6, "Al 3p": 1, "the rest": 21}, "shares_of_the_highest_filled_state_percent": {"In 5s": 52, "Cl 3p": 45, "the rest": 3}, "shares_of_the_lowest_empty_state_percent": {"In 5p": 69, "Cl 3p": 5, "the rest": 26}}, "structure": {"cell": {"a": 6.695, "c": 27.836}, "sites": [["Cs", "3a", 0, 0, 0], ["In", "3b", 0, 0, 0.5], ["Al", "6c", 0, 0, 0.2559], ["Cl", "6c", 0, 0, 0.333], ["Cl", "18f", 0.0047, 0.4011, 0.4367]], "relaxed_in": "r²SCAN+rVV10", "starting_structure": "a calculated one from the Alexandria database"}, "ground_state": {"method": "r²SCAN+rVV10", "program": "our DFT code", "energy_above_hull_meV_per_atom": 10, "magnetic_order": "none"}, "notes_on_the_results": {"notes": ["Part of In 5p lies far down, among the s bands, which pull its lower mark down to −14.9 eV, and can pull its centre too, which comes out at −4.69 eV, so neither is given as a value.", "Part of Al 3p lies far down, among the s bands, which pull its lower mark down to −14.7 eV, and can pull its centre too, which comes out at −8.04 eV, so neither is given as a value.", "The highest energy at which Cs 5p holds most of the states is −6.60 eV, and the next band begins 1.20 eV above that."]}, "run_times": {"this_property": ["Our DFT code, r²SCAN+rVV10 single point with density of states (12 atoms, 5×5×5 k-mesh, 10×10×10 k-mesh for the density of states): 40 s on 16 vCPUs (Intel Xeon)."]}}